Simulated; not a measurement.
{"formula": "EuZnGeS4", "space_group": "Fddd", "property": "relaxed structure and ground state", "method": {"name": "PBE0", "program": "our DFT code", "in_general": "The crystal is relaxed with density functional theory in our DFT code, a plane-wave PAW code, using PBE0, a hybrid functional with a quarter of exact exchange, with spin. DFT starts from a learned potential's guess (PET-MAD or PET-OMat) where that lies near the starting structure, and from the starting structure too where the guess goes far. A few collinear magnetic orders are tried wherever a moment survives, and the relaxation keeps the starting symmetry unless such an order lowers it. All this is at 0 K, for perfectly ordered crystals, without zero-point energy, spin–orbit coupling, a Hubbard U or long-range dispersion forces. Here r²SCAN relaxes each crystal first and searches its magnetic orders. PBE0 then relaxes it again on a coarser k-mesh, and its energy is corrected to the usual mesh by the change that r²SCAN shows between the two. In HSE06, where we tested it, that leaves an error of about 2 meV per atom in an insulator, and up to 20 in a metal. Where both functionals give a crystal no moments and a gap of over 0.15 eV, and r²SCAN shows that the coarser mesh displaces its structure, that is corrected in the same way.", "caveats": ["With divalent europium a hybrid's gap can depend on the code. In HSE06, on the same structures of 18 such crystals, VASP's gap was 6 to about 75% narrower than that of our DFT code, with a median of 13%. The difference was mostly about 0.2 eV, so it matters most in narrow gaps. Our DFT code is probably nearer to HSE06's own result, since its all-electron and PAW gaps agreed within 3% in three such crystals, though no independent code has confirmed that.", "Its measured Zn–S and Ge–S bonds are about equally long, so Zn and Ge are probably mixed in the real crystal. Here they are ordered."]}, "notes": ["Eu's 4f electrons are in the valence. Functionals often place such levels poorly, and we haven't tested PBE0 on them."], "caution": "Some of these results are doubtful; see the notes after them.", "structure": {"origin_choice": 2, "cell": {"a": 12.242, "b": 20.715, "c": 20.77}, "sites": [["Eu", "8a", 0.125, 0.125, 0.125], ["Eu", "8b", 0.125, 0.125, 0.625], ["Eu", "16g", 0.125, 0.125, 0.3682], ["Zn", "32h", 0.0898, 0.2936, 0.2466], ["Ge", "32h", 0.1294, 0.2604, 0.7527], ["S", "32h", 0.0095, -0.0006, 0.9127], ["S", "32h", 0.0042, 0.2507, 0.6709], ["S", "32h", 0.0162, 0.3445, 0.4993], ["S", "32h", 0.0205, 0.0771, 0.7512]], "relaxed_in": "PBE0", "starting_structure": "a measured one from the Crystallography Open Database", "before_relaxation": {"space_group": "Fddd", "origin_choice": 2, "cell": {"a": 12.234, "b": 20.398, "c": 20.682}, "sites": [["Eu", "8a", 0.125, 0.125, 0.125], ["Eu", "8b", 0.125, 0.125, 0.625], ["Eu", "16g", 0.125, 0.125, 0.3732], ["Zn", "32h", 0.0862, 0.3041, 0.2498], ["Ge", "32h", 0.1241, 0.2625, 0.7505], ["S", "32h", 0.0007, 0, 0.9167], ["S", "32h", 0.0013, 0.2503, 0.667], ["S", "32h", 0.0044, 0.345, 0.4991], ["S", "32h", 0.0149, 0.0794, 0.7512]]}}, "values": {"volume_Å3_per_atom": 23.51, "density_g_per_cm3": 4.22, "formation_energy_eV_per_atom": -1.089, "band_gap_eV": 1.93, "least_direct_gap_eV": 1.99, "magnetic_order": "ferrimagnetic", "net_spin_moment_μB_per_formula_unit": 3.5, "largest_atomic_spin_moment_μB": 6.94}, "measured": ["Measured at 296 K: a = 12.234 Å, b = 20.398 Å and c = 20.682 Å (Chi et al., RSC Advances, 2017; COD 7227463). The relaxed volume is 2.0% larger. In the measured cell, the relaxed fractional coordinates put every atom within 0.23 Å of its measured place. One Ge atom's 4 nearest S in the measured crystal lie at a mean of 2.29 Å, and in the relaxed one the same atoms lie at a mean of 2.23 Å. Either the calculation or the measurement may be at fault, since published coordinates are often much less sure than the cell."], "notes_on_the_results": {"notes": ["Relaxed EuZnGeS₄: space group Fddd, 56 atoms in the primitive cell, 23.51 Å³ per atom, 4.22 g/cm³", "Neighbours: Eu1 has 8 S (4 at 3.16 and 4 at 3.17 Å). Eu2 and Eu3 have 8 S at 3.03 to 3.21 Å. Zn has 4 S (2 at 2.31, 1 at 2.32 and 1 at 2.49 Å) [ZnS₄, with angles of 94 to 129°]. Ge has 4 S at 2.16 to 2.30 Å [GeS₄ tetrahedron, angles 92 to 121°]. S1 has 2 Zn at 2.31 Å (76° apart) and 2 Eu at 3.03 and 3.16 Å. S2 has 2 Ge at 2.29 and 2.30 Å (88° apart) and 2 Eu at 3.14 and 3.21 Å. S3 and S4 have 1 Ge at 2.16 to 2.19 Å, 1 Zn at 2.32 to 2.49 Å (Ge–S–Zn 107 to 122°) and 2 Eu at 3.08 to 3.17 Å. The shortest Zn–Zn distance is 2.85 Å, Ge–Ge 3.20 Å, Zn–Ge 3.62 Å, Eu–Ge 3.86 Å and Eu–Zn 3.93 Å.", "DFT ends in this structure both from the starting structure and from a learned potential's guess. Those two relaxations were in r²SCAN, from whose result PBE0 went on.", "Formation energy: −1.089 eV per atom, from distorted bcc Eu (space group Cmme, antiferromagnetic in the lowest state that our search found in PBE0), hcp Zn (space group P6_3/mmc), Ge (space group Fd-3m) and orthorhombic S₈ (space group Fddd).", "Magnetism: undecided, since a doubled cell would be over our limit of 80 atoms, and so no order that alternates from cell to cell was tried. The results here are for the lowest order that was found without doubling the cell, which is ferrimagnetic, with a net moment of 3.50 μB per formula unit (μ₀M = 0.248 T). There too, the lowest states are too close to rank with confidence. That doubt is from r²SCAN's search. Spins are opposed in all of the Eu1–Eu3 pairs at 5.05 Å and in none of the Eu2–Eu3 pairs at 5.33 Å. The pairs that S bridges at over 140° are Eu–S–Eu at 6.02 Å (142 to 153°), half opposed. The moments within atomic spheres, whose radii are about 0.4 of each atom's shortest bond and so grow with it, are Eu1 −6.94, Eu2 6.92, Eu3 6.91 μB. r²SCAN searched the magnetic orders from 37 collinear starts, and its best with opposed spins was then relaxed in PBE0, as were parallel spins. In PBE0 it lies 0.5 meV per Eu below them, which is too little to rank them. The order that can't be ranked against this one has a net moment. In r²SCAN itself, the best order with opposed spins lies 1.3 meV per Eu below parallel spins.", "PBE0 began from r²SCAN's result, and ran on a coarser k-mesh. r²SCAN makes this crystal a metal, unlike PBE0, so it can't correct the energy for that mesh, which may leave it off by a few meV per atom.", "r²SCAN had relaxed the crystal to 22.83 Å³ per atom.", "The first relaxation, in r²SCAN, ended with no gap, so PBE0 was also started from the starting structure. That start ended within 4 meV per atom of the first, which is too near to rank them on these k-meshes. The first one's result is given.", "Band gap (PBE0): 1.93 eV, from the top of the valence bands at Γ in the minority spin to the bottom of the conduction bands at Γ in the other. The least direct gap within one spin is 1.99 eV, at Γ. On this structure r²SCAN has no gap."]}, "run_times": {"this_calculation": ["The learned potential PET-OMat, first guess at the structure, which DFT may not use (56 atoms): 8 s on 4 vCPUs (Intel Xeon).", "Our DFT code, r²SCAN single point, 84 runs (56 atoms, spin-polarised): from 26 s (3×3×3 k-mesh, light settings) to 6.0 min (72 k-points) on 16 vCPUs, summing to 2.0 h.", "Our DFT code, r²SCAN relaxation, 2 runs (56 atoms, spin-polarised): 2.2 min (32 k-points, 6 steps) and 3.7 min (16 k-points, 5 steps) on 16 vCPUs.", "Our DFT code, r²SCAN single point, with its SCF unconverged, 4 runs (56 atoms, 3×3×3 k-mesh, spin-polarised, light settings): 9.5 to 28 min each on 16 vCPUs, summing to 63 min.", "Our DFT code, r²SCAN single point, 5 runs (56 atoms, 3×3×3 k-mesh, spin-polarised, light settings): 17 min to 2.3 h each on 32 vCPUs (AMD EPYC), summing to 3.9 h.", "Our DFT code, r²SCAN single point (56 atoms, 3×3×3 k-mesh, spin-polarised, light settings): 25 min on 16 vCPUs (AMD EPYC).", "Our DFT code, r²SCAN+U single point, 88 runs (56 atoms, spin-polarised): from 13 s (4 k-points, light settings) to 4.3 min (3×3×3 k-mesh, light settings) on 16 vCPUs, summing to 81 min.", "Our DFT code, r²SCAN+U search for the lowest filling of the orbitals, 4 runs (56 atoms, 3 k-points, spin-polarised, light settings): 73 s to 3.5 min each on 4 vCPUs, summing to 9.7 min.", "Our DFT code, PBE0 single point, 5 runs (56 atoms, 4 k-points, spin-polarised): 88 s to 4.5 min each on 32 vCPUs, summing to 11 min.", "Our DFT code, PBEsol+U single point, 6 runs (56 atoms, 3 k-points, spin-polarised): 24 to 93 s each on 4 vCPUs, summing to 5.4 min.", "Our DFT code, PBE0 single point, 4 runs (56 atoms, 4 k-points, spin-polarised): 12 to 20 min each on 32 vCPUs (AMD EPYC), summing to 71 min.", "Our DFT code, PBE0 relaxation, 4 runs (56 atoms, 4 k-points, spin-polarised, 7 steps): 5.7 to 10 min each on 32 vCPUs, summing to 29 min.", "Our DFT code, PBEsol+U search for the lowest filling of the orbitals, 2 runs (56 atoms, 3 k-points, spin-polarised, light settings): 10 to 14 min each on 4 vCPUs (Intel Xeon).", "Our DFT code, r²SCAN single point with band energies, 2 runs (56 atoms, 4×4×4 k-mesh, spin-polarised): 2.3 min (bands at 16 k-points) and 3.7 min (bands at 50 k-points) on 16 vCPUs (AMD EPYC).", "Our DFT code, PBE0 single point with band energies (56 atoms, 4 k-points, bands at 2 k-points, spin-polarised): 3.0 min on 32 vCPUs (Intel Xeon).", "Together these used 267 vCPU-hours."]}}